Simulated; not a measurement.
{"material": "YGa on AlSb(001)", "family": "metallic compounds on III–V and II–VI semiconductors", "design": {"semiconductor": "AlSb", "face": "(001)", "contact": "YGa"}, "name": "YGa on AlSb(001)", "semiconductor": "AlSb", "semiconductor_face": "(001)", "contact": "YGa", "contact_structure": "relaxed from COD 2310244", "contact_space_group": "Cmcm", "spin": "none, so any magnetic order is left out", "terminating_element": null, "segregated_element": null, "method": "Periodic cells of alternating semiconductor and contact, each with two interfaces and its own orientation of the contact, which takes the strain. The learned potential PET-MAD chose each cell's endings and arrangement. Our DFT code then relaxed all but the semiconductor's middle in r²SCAN (PAW, 480 eV). A barrier joins r²SCAN's Fermi level to the bulk's HSE06 band edges through the electrostatic potential in that middle, with spin–orbit coupling in the valence edge. It and the interface energy are means of the cell's two interfaces. The interface energy is against the bulk semiconductor and the strained contact, whose strain energy is the learned potential's, at the chemical potentials given, which are in the middle of any range that is left free, and against the pure element for any added atoms. That with no reservoir has each cell at the potentials that favour it least, of those that the two crystals allow. A relaxation has settled once its forces are under 0.12 eV/Å and the next step promises under 0.03 eV, or once they are under 0.35 eV/Å and two steps have gained under 0.03 eV.", "check_against_measurements": {"summary": "This method failed its comparison with measurements on such contacts. Against 47 published barriers of cleanly laid contacts on III–V crystals, nearly all pure metals and two on an antimony-covered face, it was 0.30 eV off (root mean square), and 0.19 eV too low on average. The difference between two contacts on one crystal was 0.22 eV off, which is worse than the 0.17 eV of predicting none, though the difference between two semiconductors under one metal did beat that. These compounds, the ordered alloys and interface energies are unchecked. So these values are this method's, and aren't known to be a real contact's.", "properties": {}}, "notes": ["every interface is clean and at 0 K; the search lets the outer 3 to 4 Å of each crystal mix, which for a reactive metal can take up most or all of the contact, as that may be only 11 Å thick", "the search is short and can miss the lowest arrangement, and the barriers have no image lowering or band bending", "the k-mesh is shifted to leave out the zone's centre, so states at a band's very edge aren't sampled; a negative barrier means that the Fermi level lies in the band, and its size is rough", "VASP supplied the band edges' small steps from the k-mesh to the true extrema, and the spin–orbit shift"], "caution": "Some of these results are doubtful; see the notes after them.", "electron_barrier_eV": 0.65, "hole_barrier_eV": 0.92, "hse06_band_gap_eV": 1.57, "interface_energy_J_per_m2": 0.11, "interface_energy_with_no_reservoir_J_per_m2": 0.74, "values_are": "means over the cells", "cells_without_a_result": 0, "barrier_standard_error_eV": 0.11, "barrier_standard_error_is": "from the difference between a cell's two interfaces", "chemical_potentials_against_the_elements_eV": {"Al": -0.27, "Sb": -0.27, "Y": -0.78, "Ga": -0.78}, "cells": [{"contact_face": "(110)", "contact_strains_percent": [0.4, -3.9], "area_angstrom2": 114.6, "formula": "Al48Ga30Sb54Y44", "electron_barrier_eV": 0.47, "hole_barrier_eV": 1.1, "interface_energy_J_per_m2": 0.04, "rough_electron_barriers_at_the_semiconductors_upper_and_lower_faces_from_the_field_in_its_middle_eV": [0.55, 0.38], "k_mesh": [4, 2, 1], "largest_force_eV_per_angstrom": 0.065, "relaxation_settled": true, "thickest_mixed_layer_angstrom": 5.0, "contact_atoms": 74, "contact_atoms_over_3.6_angstrom_from_the_semiconductors": 46, "structure_from_the_learned_potential": {"lattice_angstrom": [[4.37, 8.74, 0.0], [-8.74, 8.74, 0.0], [-2.808, -1.107, 41.832]], "species": ["Ga", "Ga", "Ga", "Ga", "Ga", "Ga", "Ga", "Ga", "Ga", "Ga", "Y", "Y", "Y", "Y", "Y", "Al", "Y", "Y", "Y", "Y", "Sb", "Sb", "Sb", "Sb", "Y", "Sb", "Sb", "Al", "Al", "Al", "Al", "Al", "Y", "Y", "Sb", "Sb", "Sb", "Sb", "Sb", "Sb", "Al", "Al", "Al", "Al", "Al", "Al", "Sb", "Sb", "Sb", "Sb", "Sb", "Sb", "Al", "Al", "Al", "Al", "Al", "Al", "Sb", "Sb", "Sb", "Sb", "Sb", "Sb", "Al", "Al", "Al", "Al", "Al", "Al", "Sb", "Sb", "Sb", "Sb", "Sb", "Sb", "Al", "Al", "Al", "Al", "Al", "Al", "Sb", "Sb", "Sb", "Sb", "Sb", "Sb", "Al", "Al", "Al", "Al", "Al", "Al", "Sb", "Sb", "Sb", "Sb", "Sb", "Sb", "Al", "Al", "Al", "Al", "Al", "Al", "Sb", "Sb", "Sb", "Sb", "Sb", "Sb", "Al", "Al", "Al", "Al", "Al", "Y", "Al", "Y", "Sb", "Sb", "Sb", "Sb", "Sb", "Sb", "Y", "Y", "Y", "Y", "Y", "Y", "Y", "Y", "Y", "Y", "Ga", "Ga", "Ga", "Ga", "Ga", "Ga", "Ga", "Ga", "Ga", "Ga", "Y", "Y", "Y", "Y", "Y", "Y", "Y", "Y", "Y", "Y", "Ga", "Ga", "Ga", "Ga", "Ga", "Ga", "Ga", "Ga", "Ga", "Ga", "Y", "Y", "Y", "Y", "Y", "Y", "Y", "Y", "Y", "Y"], "cartesian_positions_angstrom": [[-0.768, 13.772, -17.971], [-7.663, 10.171, -17.953], [-1.612, 6.798, -17.906], [-4.221, 11.837, -17.829], [1.897, 8.319, -17.792], [-6.61, 12.489, -17.406], [-1.483, 1.835, -17.391], [-3.206, 14.146, -17.223], [-4.089, 7.235, -17.203], [-0.506, 8.972, -17.177], [-2.602, 4.477, -16.512], [-1.672, 11.544, -16.313], [-4.364, 16.817, -16.166], [0.686, 6.127, -16.175], [-5.421, 9.76, -15.922], [0.251, 2.894, -15.85], [-5.838, 6.144, -14.968], [-2.272, 7.868, -14.98], [-4.931, 13.101, -14.95], [1.317, 9.714, -14.903], [0.332, 12.6, -13.984], [-3.043, 10.886, -13.818], [-7.115, 11.226, -13.509], [-4.405, 15.714, -13.274], [-1.021, 4.211, -13.339], [0.141, 7.153, -13.203], [-4.566, 7.897, -12.824], [1.441, 10.77, -11.849], [-2.257, 6.875, -11.702], [-2.279, 15.357, -11.625], [-1.206, 10.868, -11.711], [2.253, 6.618, -11.6], [-4.672, 10.656, -11.298], [0.084, 1.965, -10.895], [-2.186, 4.409, -10.306], [-2.225, 13.032, -10.276], [-6.552, 13.056, -10.178], [2.187, 8.727, -9.946], [-2.181, 8.867, -9.975], [-6.622, 8.639, -9.888], [-0.048, 13.102, -8.648], [-0.006, 4.446, -8.565], [-4.373, 13.094, -8.566], [-0.007, 8.805, -8.426], [-4.383, 8.695, -8.401], [4.325, 8.683, -8.316], [-0.007, 2.25, -6.983], [-0.01, 6.574, -6.967], [0.013, 11.004, -6.97], [-4.357, 6.476, -6.979], [-4.376, 10.94, -6.973], [-4.368, 15.205, -6.928], [-6.555, 6.555, -5.408], [-6.555, 10.925, -5.408], [2.185, 6.555, -5.408], [-2.185, 2.185, -5.408], [-2.185, 6.555, -5.408], [-2.185, 10.925, -5.408], [-6.555, 8.74, -3.863], [2.185, 4.37, -3.863], [2.185, 8.74, -3.863], [-2.185, 4.37, -3.863], [-2.185, 8.74, -3.863], [-2.185, 13.11, -3.863], [-4.37, 4.37, -2.318], [-4.37, 8.74, -2.318], [-4.37, 13.11, -2.318], [0.0, 0.0, -2.318], [0.0, 4.37, -2.318], [0.0, 8.74, -2.318], [-4.37, 6.555, -0.772], [-4.37, 10.925, -0.772], [-4.37, 15.295, -0.772], [0.0, 2.185, -0.772], [0.0, 6.555, -0.772], [0.0, 10.925, -0.772], [-2.185, 2.185, 0.772], [-2.185, 6.555, 0.772], [-2.185, 10.925, 0.772], [-6.555, 6.555, 0.772], [-6.555, 10.925, 0.772], [2.185, 6.555, 0.772], [-2.185, 4.37, 2.318], [-2.185, 8.74, 2.318], [-2.185, 13.11, 2.318], [-6.555, 8.74, 2.318], [2.185, 4.37, 2.318], [2.185, 8.74, 2.318], [0.0, 0.0, 3.863], [0.0, 4.37, 3.863], [0.0, 8.74, 3.863], [-4.37, 4.37, 3.863], [-4.37, 8.74, 3.863], [-4.37, 13.11, 3.863], [0.0, 2.185, 5.408], [0.0, 6.555, 5.408], [0.0, 10.925, 5.408], [-4.37, 6.555, 5.408], [-4.37, 10.925, 5.408], [-4.37, 15.295, 5.408], [-6.53, 6.722, 6.914], [-6.599, 10.952, 6.952], [2.17, 6.424, 7.006], [-2.14, 2.192, 6.935], [-2.188, 6.484, 6.912], [-2.203, 10.93, 6.893], [-2.198, 13.2, 8.262], [2.201, 8.702, 8.489], [-6.57, 8.843, 8.57], [-2.049, 4.386, 8.589], [-2.376, 8.677, 8.483], [2.056, 4.261, 8.646], [-0.184, 12.272, 9.594], [-0.195, 9.512, 9.688], [-4.301, 13.076, 9.798], [-4.306, 17.222, 10.206], [-4.436, 9.207, 10.212], [-2.206, 2.118, 10.655], [0.29, 4.37, 10.813], [-1.968, 6.709, 11.087], [-4.667, 14.934, 11.535], [-5.078, 7.163, 11.706], [-3.444, 11.342, 11.573], [-3.782, 4.405, 12.008], [0.352, 1.744, 12.148], [0.413, 8.57, 12.212], [1.734, 6.026, 13.412], [-0.848, 11.078, 13.458], [-7.516, 7.772, 13.531], [-1.304, 4.146, 13.601], [-4.222, 9.359, 13.631], [2.44, 9.435, 14.514], [-3.806, 12.928, 14.46], [-4.502, 5.909, 14.617], [-7.161, 11.218, 14.836], [-1.131, 7.635, 14.772], [-5.018, 15.494, 15.649], [-3.244, 3.147, 15.724], [-2.38, 10.195, 15.79], [0.296, 5.042, 15.823], [-5.88, 8.524, 15.848], [-1.352, 12.489, 16.248], [-8.343, 8.991, 16.377], [1.342, 7.305, 16.365], [-2.191, 5.412, 16.375], [-4.763, 10.789, 16.388], [-3.483, 8.042, 17.566], [-6.042, 13.346, 17.544], [0.035, 9.797, 17.549], [-2.618, 15.033, 17.489], [-0.86, 2.806, 17.533], [-6.487, 9.703, 18.68], [-0.344, 6.212, 18.667], [-2.955, 11.455, 18.673], [3.148, 7.96, 18.691], [-3.882, 4.44, 18.651], [0.987, 3.544, 19.825], [-1.639, 8.767, 19.841], [-4.247, 14.02, 19.835], [1.861, 10.523, 19.844], [-5.142, 7.014, 19.83], [-1.46, 4.061, 20.445], [-4.095, 9.282, 20.461], [2.052, 5.793, 20.474], [-0.583, 11.035, 20.457], [-7.572, 7.533, 20.486], [-2.733, 6.615, 21.643], [-5.393, 11.841, 21.64], [0.751, 8.327, 21.622], [-1.862, 13.624, 21.632], [-0.091, 1.376, 21.602], [-5.753, 8.249, 22.794], [0.384, 4.771, 22.767], [-2.264, 9.978, 22.719], [-4.891, 15.25, 22.812], [1.284, 11.72, 22.706]]}, "structure_relaxed_in_r2scan": {"lattice_angstrom": [[4.37, 8.74, 0.0], [-8.74, 8.74, 0.0], [-2.773, -1.117, 41.825]], "species": ["Ga", "Ga", "Ga", "Ga", "Ga", "Ga", "Ga", "Ga", "Ga", "Ga", "Y", "Y", "Y", "Y", "Y", "Al", "Y", "Y", "Y", "Y", "Sb", "Sb", "Sb", "Sb", "Y", "Sb", "Sb", "Al", "Al", "Al", "Al", "Al", "Y", "Y", "Sb", "Sb", "Sb", "Sb", "Sb", "Sb", "Al", "Al", "Al", "Al", "Al", "Al", "Sb", "Sb", "Sb", "Sb", "Sb", "Sb", "Al", "Al", "Al", "Al", "Al", "Al", "Sb", "Sb", "Sb", "Sb", "Sb", "Sb", "Al", "Al", "Al", "Al", "Al", "Al", "Sb", "Sb", "Sb", "Sb", "Sb", "Sb", "Al", "Al", "Al", "Al", "Al", "Al", "Sb", "Sb", "Sb", "Sb", "Sb", "Sb", "Al", "Al", "Al", "Al", "Al", "Al", "Sb", "Sb", "Sb", "Sb", "Sb", "Sb", "Al", "Al", "Al", "Al", "Al", "Al", "Sb", "Sb", "Sb", "Sb", "Sb", "Sb", "Al", "Al", "Al", "Al", "Al", "Y", "Al", "Y", "Sb", "Sb", "Sb", "Sb", "Sb", "Sb", "Y", "Y", "Y", "Y", "Y", "Y", "Y", "Y", "Y", "Y", "Ga", "Ga", "Ga", "Ga", "Ga", "Ga", "Ga", "Ga", "Ga", "Ga", "Y", "Y", "Y", "Y", "Y", "Y", "Y", "Y", "Y", "Y", "Ga", "Ga", "Ga", "Ga", "Ga", "Ga", "Ga", "Ga", "Ga", "Ga", "Y", "Y", "Y", "Y", "Y", "Y", "Y", "Y", "Y", "Y"], "cartesian_positions_angstrom": [[-0.741, 13.727, -17.972], [-7.652, 10.14, -17.957], [-1.595, 6.726, -17.921], [-4.211, 11.811, -17.853], [1.897, 8.307, -17.816], [-6.587, 12.448, -17.405], [-1.492, 1.805, -17.386], [-3.214, 14.11, -17.234], [-4.063, 7.195, -17.236], [-0.504, 8.919, -17.189], [-2.582, 4.426, -16.489], [-1.656, 11.504, -16.366], [-4.384, 16.772, -16.183], [0.73, 6.123, -16.186], [-5.379, 9.695, -15.928], [0.25, 2.887, -15.887], [-5.844, 6.134, -15.019], [-2.274, 7.764, -15.014], [-4.911, 13.05, -14.985], [1.287, 9.748, -14.922], [0.393, 12.76, -13.908], [-2.953, 10.852, -13.822], [-7.15, 11.241, -13.532], [-4.416, 15.643, -13.271], [-0.973, 4.281, -13.338], [0.202, 7.196, -13.22], [-4.595, 7.922, -12.868], [1.358, 10.89, -11.847], [-2.27, 6.866, -11.745], [-2.282, 15.374, -11.626], [-1.274, 10.91, -11.638], [2.266, 6.603, -11.571], [-4.81, 10.703, -11.471], [0.005, 2.025, -10.927], [-2.162, 4.402, -10.267], [-2.228, 13.071, -10.2], [-6.576, 13.056, -10.122], [2.185, 8.739, -9.945], [-2.192, 8.857, -9.99], [-6.636, 8.682, -9.9], [-0.019, 13.138, -8.632], [-0.018, 4.429, -8.525], [-4.393, 13.087, -8.538], [-0.01, 8.798, -8.441], [-4.392, 8.723, -8.434], [4.317, 8.682, -8.332], [-0.006, 2.227, -6.954], [-0.011, 6.58, -6.951], [0.012, 11.004, -6.97], [-4.363, 6.516, -6.965], [-4.374, 10.932, -6.945], [-4.367, 15.214, -6.911], [-6.555, 6.555, -5.408], [-6.555, 10.925, -5.408], [2.185, 6.555, -5.408], [-2.185, 2.185, -5.408], [-2.185, 6.555, -5.408], [-2.185, 10.925, -5.408], [-6.555, 8.74, -3.863], [2.185, 4.37, -3.863], [2.185, 8.74, -3.863], [-2.185, 4.37, -3.863], [-2.185, 8.74, -3.863], [-2.185, 13.11, -3.863], [-4.37, 4.37, -2.318], [-4.37, 8.74, -2.318], [-4.37, 13.11, -2.318], [0.0, 0.0, -2.318], [0.0, 4.37, -2.318], [0.0, 8.74, -2.318], [-4.37, 6.555, -0.772], [-4.37, 10.925, -0.772], [-4.37, 15.295, -0.772], [0.0, 2.185, -0.772], [0.0, 6.555, -0.772], [0.0, 10.925, -0.772], [-2.185, 2.185, 0.772], [-2.185, 6.555, 0.772], [-2.185, 10.925, 0.772], [-6.555, 6.555, 0.772], [-6.555, 10.925, 0.772], [2.185, 6.555, 0.772], [-2.185, 4.37, 2.318], [-2.185, 8.74, 2.318], [-2.185, 13.11, 2.318], [-6.555, 8.74, 2.318], [2.185, 4.37, 2.318], [2.185, 8.74, 2.318], [0.0, 0.0, 3.863], [0.0, 4.37, 3.863], [0.0, 8.74, 3.863], [-4.37, 4.37, 3.863], [-4.37, 8.74, 3.863], [-4.37, 13.11, 3.863], [0.0, 2.185, 5.408], [0.0, 6.555, 5.408], [0.0, 10.925, 5.408], [-4.37, 6.555, 5.408], [-4.37, 10.925, 5.408], [-4.37, 15.295, 5.408], [-6.523, 6.696, 6.93], [-6.6, 10.963, 6.975], [2.17, 6.413, 7.042], [-2.149, 2.212, 6.917], [-2.204, 6.54, 6.914], [-2.206, 10.922, 6.907], [-2.246, 13.178, 8.295], [2.231, 8.734, 8.466], [-6.535, 8.833, 8.56], [-2.162, 4.403, 8.441], [-2.331, 8.706, 8.518], [1.99, 4.251, 8.705], [-0.188, 12.28, 9.59], [-0.107, 9.506, 9.728], [-4.348, 13.032, 9.847], [-4.314, 17.256, 10.161], [-4.414, 9.2, 10.245], [-2.1, 2.294, 10.608], [0.598, 4.296, 11.24], [-1.938, 6.63, 11.141], [-4.77, 14.996, 11.463], [-5.105, 7.159, 11.693], [-3.392, 11.332, 11.613], [-3.766, 4.371, 12.03], [0.333, 1.651, 12.174], [0.426, 8.581, 12.213], [1.812, 6.097, 13.528], [-0.806, 11.076, 13.536], [-7.527, 7.743, 13.544], [-1.268, 4.172, 13.643], [-4.142, 9.31, 13.648], [2.45, 9.471, 14.538], [-3.732, 12.941, 14.496], [-4.45, 5.92, 14.615], [-7.117, 11.251, 14.785], [-1.098, 7.644, 14.799], [-4.968, 15.505, 15.704], [-3.217, 3.176, 15.766], [-2.358, 10.222, 15.818], [0.31, 5.05, 15.873], [-5.859, 8.518, 15.822], [-1.313, 12.509, 16.291], [-8.304, 9.028, 16.366], [1.364, 7.318, 16.384], [-2.172, 5.444, 16.42], [-4.753, 10.805, 16.379], [-3.456, 8.032, 17.556], [-6.015, 13.33, 17.534], [0.065, 9.796, 17.55], [-2.57, 15.047, 17.485], [-0.818, 2.806, 17.531], [-6.45, 9.71, 18.662], [-0.319, 6.218, 18.687], [-2.931, 11.45, 18.676], [3.183, 7.962, 18.672], [-3.843, 4.437, 18.666], [1.028, 3.53, 19.839], [-1.609, 8.748, 19.853], [-4.221, 14.012, 19.846], [1.888, 10.504, 19.858], [-5.113, 7.0, 19.84], [-1.421, 4.041, 20.441], [-4.063, 9.27, 20.441], [2.085, 5.785, 20.47], [-0.56, 11.023, 20.445], [-7.547, 7.524, 20.469], [-2.7, 6.592, 21.64], [-5.35, 11.814, 21.645], [0.784, 8.302, 21.632], [-1.834, 13.599, 21.631], [-0.065, 1.353, 21.595], [-5.702, 8.215, 22.783], [0.424, 4.737, 22.766], [-2.237, 9.978, 22.718], [-4.847, 15.213, 22.825], [1.315, 11.71, 22.7]]}}, {"contact_face": "(110)", "contact_strains_percent": [5.9, 1.3], "area_angstrom2": 76.4, "formula": "Al28Ga18Sb34Y24", "electron_barrier_eV": 0.75, "hole_barrier_eV": 0.82, "interface_energy_J_per_m2": 0.13, "rough_electron_barriers_at_the_semiconductors_upper_and_lower_faces_from_the_field_in_its_middle_eV": [1.06, 0.44], "depth_of_the_deepest_atom_whose_bonding_differs_from_the_bulks_angstrom": 3.4, "k_mesh": [4, 2, 1], "largest_force_eV_per_angstrom": 0.101, "relaxation_settled": true, "thickest_mixed_layer_angstrom": 2.4, "contact_atoms": 42, "contact_atoms_over_3.6_angstrom_from_the_semiconductors": 29, "structure_from_the_learned_potential": {"lattice_angstrom": [[4.37, 4.37, 0.0], [-8.74, 8.74, 0.0], [2.776, -2.384, 37.562]], "species": ["Ga", "Ga", "Ga", "Ga", "Ga", "Ga", "Y", "Y", "Y", "Y", "Y", "Sb", "Sb", "Sb", "Sb", "Sb", "Al", "Al", "Y", "Al", "Al", "Sb", "Sb", "Sb", "Sb", "Al", "Al", "Al", "Al", "Sb", "Sb", "Sb", "Sb", "Al", "Al", "Al", "Al", "Sb", "Sb", "Sb", "Sb", "Al", "Al", "Al", "Al", "Sb", "Sb", "Sb", "Sb", "Al", "Al", "Al", "Al", "Sb", "Sb", "Sb", "Sb", "Al", "Al", "Al", "Al", "Sb", "Sb", "Sb", "Sb", "Al", "Al", "Al", "Al", "Sb", "Sb", "Sb", "Sb", "Sb", "Y", "Y", "Y", "Y", "Y", "Y", "Ga", "Ga", "Ga", "Ga", "Ga", "Ga", "Y", "Y", "Y", "Y", "Y", "Y", "Ga", "Ga", "Ga", "Ga", "Ga", "Ga", "Y", "Y", "Y", "Y", "Y", "Y"], "cartesian_positions_angstrom": [[-0.391, 0.416, -14.495], [-6.186, 6.243, -14.154], [-3.262, 3.322, -14.1], [-4.373, 11.004, -13.897], [1.47, 5.141, -13.781], [-1.474, 8.052, -13.561], [-6.647, 8.895, -12.853], [-0.657, 2.856, -12.692], [-3.491, 5.721, -12.205], [0.878, 5.788, -10.956], [-3.601, 10.261, -11.189], [-0.384, 0.251, -10.953], [1.876, 2.551, -10.817], [-1.392, 8.063, -10.662], [-5.23, 7.54, -10.592], [-1.746, 4.052, -10.049], [-4.047, 4.362, -8.65], [-3.515, 8.492, -8.676], [-6.871, 9.033, -8.607], [0.378, 4.366, -8.215], [3.033, 4.441, -8.433], [-0.024, 2.118, -6.915], [0.004, 6.662, -6.93], [-4.326, 6.529, -7.017], [-4.391, 10.9, -7.244], [-2.185, 10.925, -5.408], [2.185, 2.185, -5.408], [-2.185, 2.185, -5.408], [-2.185, 6.555, -5.408], [-6.555, 8.74, -3.863], [2.185, 4.37, -3.863], [-2.185, 4.37, -3.863], [-2.185, 8.74, -3.863], [0.0, 8.74, -2.318], [-4.37, 8.74, -2.318], [0.0, 0.0, -2.318], [0.0, 4.37, -2.318], [-4.37, 6.555, -0.772], [-4.37, 10.925, -0.772], [0.0, 2.185, -0.772], [0.0, 6.555, -0.772], [-2.185, 2.185, 0.772], [-2.185, 6.555, 0.772], [-2.185, 10.925, 0.772], [2.185, 2.185, 0.772], [-2.185, 4.37, 2.318], [-2.185, 8.74, 2.318], [-6.555, 8.74, 2.318], [2.185, 4.37, 2.318], [0.0, 0.0, 3.863], [0.0, 4.37, 3.863], [-4.37, 4.37, 3.863], [-4.37, 8.74, 3.863], [0.0, 2.185, 5.408], [0.0, 6.555, 5.408], [-4.37, 6.555, 5.408], [-4.37, 10.925, 5.408], [-2.188, 10.928, 6.941], [2.207, 2.144, 6.976], [-2.186, 2.178, 6.926], [-2.206, 6.588, 6.966], [-2.38, 8.781, 8.505], [-2.237, 4.355, 8.48], [2.238, 4.38, 8.491], [-6.372, 8.69, 8.528], [-0.151, 8.718, 9.884], [-8.601, 8.789, 9.918], [-0.003, 4.367, 9.941], [-4.36, 8.709, 10.494], [-0.712, 6.557, 11.334], [0.702, 2.202, 11.378], [-2.21, 2.226, 12.112], [-4.944, 5.571, 12.202], [-3.707, 11.924, 12.215], [-5.82, 9.99, 13.206], [-2.861, 7.514, 13.263], [0.033, 4.412, 13.34], [-0.633, 0.776, 14.333], [-3.562, 3.782, 14.379], [-6.468, 6.629, 14.564], [-1.419, 5.905, 15.472], [1.571, 2.976, 15.464], [-4.309, 8.803, 15.526], [-6.866, 9.196, 16.098], [-1.013, 3.334, 16.075], [-3.91, 6.264, 16.17], [-1.729, 8.414, 17.193], [-4.706, 11.375, 17.221], [1.156, 5.514, 17.161], [-5.31, 7.832, 18.355], [0.511, 2.021, 18.32], [-2.322, 4.865, 18.334], [-3.102, 10.009, 19.399], [2.678, 4.194, 19.443], [-0.17, 7.036, 19.429], [-2.726, 7.405, 19.995], [-5.71, 10.385, 19.982], [0.171, 4.514, 20.061], [-4.859, 5.194, 21.021], [-7.946, 8.242, 21.071], [-2.022, 2.325, 21.222], [-4.143, 9.01, 22.128], [1.684, 3.155, 22.326], [-1.185, 6.012, 22.3]]}, "structure_relaxed_in_r2scan": {"lattice_angstrom": [[4.37, 4.37, 0.0], [-8.74, 8.74, 0.0], [2.713, -2.279, 37.626]], "species": ["Ga", "Ga", "Ga", "Ga", "Ga", "Ga", "Y", "Y", "Y", "Y", "Y", "Sb", "Sb", "Sb", "Sb", "Sb", "Al", "Al", "Y", "Al", "Al", "Sb", "Sb", "Sb", "Sb", "Al", "Al", "Al", "Al", "Sb", "Sb", "Sb", "Sb", "Al", "Al", "Al", "Al", "Sb", "Sb", "Sb", "Sb", "Al", "Al", "Al", "Al", "Sb", "Sb", "Sb", "Sb", "Al", "Al", "Al", "Al", "Sb", "Sb", "Sb", "Sb", "Al", "Al", "Al", "Al", "Sb", "Sb", "Sb", "Sb", "Al", "Al", "Al", "Al", "Sb", "Sb", "Sb", "Sb", "Sb", "Y", "Y", "Y", "Y", "Y", "Y", "Ga", "Ga", "Ga", "Ga", "Ga", "Ga", "Y", "Y", "Y", "Y", "Y", "Y", "Ga", "Ga", "Ga", "Ga", "Ga", "Ga", "Y", "Y", "Y", "Y", "Y", "Y"], "cartesian_positions_angstrom": [[-0.299, 0.35, -14.503], [-6.08, 6.188, -14.238], [-3.115, 3.292, -14.244], [-4.275, 10.926, -13.894], [1.567, 5.124, -13.796], [-1.338, 8.012, -13.661], [-6.514, 8.778, -12.867], [-0.571, 2.776, -12.694], [-3.38, 5.679, -12.249], [1.051, 5.64, -10.937], [-3.267, 10.015, -11.28], [-0.254, 0.11, -10.863], [1.965, 2.418, -10.805], [-1.174, 7.794, -10.932], [-5.055, 7.475, -10.571], [-1.712, 4.02, -10.04], [-4.125, 4.414, -8.782], [-3.325, 8.601, -8.538], [-6.729, 8.92, -8.545], [0.35, 4.378, -8.183], [3.052, 4.421, -8.337], [-0.005, 2.092, -6.927], [-0.016, 6.714, -6.963], [-4.352, 6.541, -7.027], [-4.468, 10.936, -7.118], [-2.185, 10.925, -5.408], [2.185, 2.185, -5.408], [-2.185, 2.185, -5.408], [-2.185, 6.555, -5.408], [-6.555, 8.74, -3.863], [2.185, 4.37, -3.863], [-2.185, 4.37, -3.863], [-2.185, 8.74, -3.863], [0.0, 8.74, -2.318], [-4.37, 8.74, -2.318], [0.0, 0.0, -2.318], [0.0, 4.37, -2.318], [-4.37, 6.555, -0.772], [-4.37, 10.925, -0.772], [0.0, 2.185, -0.772], [0.0, 6.555, -0.772], [-2.185, 2.185, 0.772], [-2.185, 6.555, 0.772], [-2.185, 10.925, 0.772], [2.185, 2.185, 0.772], [-2.185, 4.37, 2.318], [-2.185, 8.74, 2.318], [-6.555, 8.74, 2.318], [2.185, 4.37, 2.318], [0.0, 0.0, 3.863], [0.0, 4.37, 3.863], [-4.37, 4.37, 3.863], [-4.37, 8.74, 3.863], [0.0, 2.185, 5.408], [0.0, 6.555, 5.408], [-4.37, 6.555, 5.408], [-4.37, 10.925, 5.408], [-2.188, 10.917, 6.937], [2.207, 2.145, 6.983], [-2.185, 2.172, 6.93], [-2.205, 6.577, 6.97], [-2.374, 8.773, 8.501], [-2.246, 4.343, 8.481], [2.239, 4.38, 8.502], [-6.384, 8.678, 8.52], [-0.146, 8.683, 9.92], [-8.606, 8.792, 9.958], [-0.013, 4.373, 9.944], [-4.37, 8.696, 10.468], [-0.763, 6.518, 11.33], [0.741, 2.234, 11.346], [-2.214, 2.206, 12.095], [-4.852, 5.62, 12.191], [-3.797, 11.925, 12.27], [-5.862, 9.948, 13.227], [-2.825, 7.576, 13.274], [0.017, 4.396, 13.343], [-0.663, 0.799, 14.332], [-3.564, 3.784, 14.33], [-6.45, 6.612, 14.534], [-1.426, 5.911, 15.472], [1.535, 2.949, 15.48], [-4.312, 8.802, 15.508], [-6.879, 9.186, 16.13], [-1.034, 3.329, 16.103], [-3.895, 6.269, 16.181], [-1.71, 8.436, 17.179], [-4.695, 11.378, 17.206], [1.16, 5.509, 17.156], [-5.293, 7.83, 18.356], [0.508, 2.004, 18.342], [-2.32, 4.894, 18.365], [-3.108, 10.0, 19.368], [2.7, 4.19, 19.413], [-0.151, 7.071, 19.404], [-2.688, 7.455, 20.022], [-5.676, 10.395, 19.998], [0.196, 4.542, 20.068], [-4.864, 5.252, 21.039], [-7.879, 8.224, 21.053], [-2.005, 2.351, 21.191], [-4.104, 9.051, 22.165], [1.734, 3.165, 22.302], [-1.161, 6.073, 22.286]]}}, {"contact_face": "(021)", "contact_strains_percent": [0.7, -3.2], "area_angstrom2": 114.6, "formula": "Al48Ga26Sb54Y33", "electron_barrier_eV": 0.76, "hole_barrier_eV": 0.81, "interface_energy_J_per_m2": 0.19, "rough_electron_barriers_at_the_semiconductors_upper_and_lower_faces_from_the_field_in_its_middle_eV": [0.95, 0.57], "k_mesh": [4, 2, 1], "largest_force_eV_per_angstrom": 0.076, "relaxation_settled": true, "thickest_mixed_layer_angstrom": 0.8, "contact_atoms": 59, "contact_atoms_over_3.6_angstrom_from_the_semiconductors": 40, "structure_from_the_learned_potential": {"lattice_angstrom": [[8.74, 0.0, 0.0], [0.0, 13.11, 0.0], [0.001, -6.096, 39.017]], "species": ["Ga", "Ga", "Ga", "Ga", "Ga", "Ga", "Ga", "Ga", "Y", "Y", "Y", "Y", "Y", "Y", "Y", "Y", "Ga", "Sb", "Sb", "Sb", "Sb", "Sb", "Sb", "Y", "Al", "Al", "Al", "Al", "Al", "Al", "Sb", "Sb", "Sb", "Sb", "Sb", "Sb", "Al", "Al", "Al", "Al", "Al", "Al", "Sb", "Sb", "Sb", "Sb", "Sb", "Sb", "Al", "Al", "Al", "Al", "Al", "Al", "Sb", "Sb", "Sb", "Sb", "Sb", "Sb", "Al", "Al", "Al", "Al", "Al", "Al", "Sb", "Sb", "Sb", "Sb", "Sb", "Sb", "Al", "Al", "Al", "Al", "Al", "Al", "Sb", "Sb", "Sb", "Sb", "Sb", "Sb", "Al", "Al", "Al", "Al", "Al", "Al", "Sb", "Sb", "Sb", "Sb", "Sb", "Sb", "Al", "Al", "Al", "Al", "Al", "Al", "Sb", "Sb", "Sb", "Sb", "Sb", "Sb", "Al", "Al", "Al", "Al", "Al", "Al", "Sb", "Sb", "Sb", "Sb", "Sb", "Sb", "Ga", "Y", "Y", "Y", "Y", "Y", "Y", "Y", "Y", "Ga", "Ga", "Ga", "Ga", "Ga", "Ga", "Ga", "Ga", "Y", "Y", "Y", "Y", "Y", "Y", "Y", "Y", "Ga", "Ga", "Ga", "Ga", "Ga", "Ga", "Ga", "Ga", "Y", "Y", "Y", "Y", "Y", "Y", "Y", "Y"], "cartesian_positions_angstrom": [[4.372, 6.377, -17.393], [0.002, 6.386, -17.366], [2.176, 12.837, -17.361], [6.572, 12.837, -17.361], [2.175, 2.264, -16.783], [6.582, 2.266, -16.785], [0.005, 8.861, -16.696], [4.378, 8.807, -16.519], [4.375, 3.89, -15.652], [0.007, 3.942, -15.585], [4.375, 0.514, -15.515], [2.242, 10.475, -15.379], [0.005, 0.443, -15.446], [6.507, 10.475, -15.379], [2.233, 6.968, -15.315], [6.512, 6.966, -15.31], [0.007, 8.727, -14.167], [4.369, 11.611, -13.246], [4.363, 5.798, -13.226], [0.002, 6.083, -13.2], [8.741, 11.318, -13.208], [8.736, 2.28, -12.998], [4.367, 2.244, -12.988], [4.37, 8.712, -12.544], [6.57, 11.124, -11.66], [6.574, 6.338, -11.656], [2.169, 11.124, -11.658], [2.16, 6.334, -11.647], [6.558, 2.204, -11.548], [2.174, 2.202, -11.548], [6.539, 8.737, -10.245], [2.204, 8.735, -10.244], [6.551, 0.045, -9.968], [2.186, 0.045, -9.968], [6.548, 4.333, -9.937], [2.186, 4.328, -9.933], [4.371, 8.74, -8.55], [8.74, 8.743, -8.585], [8.738, -0.001, -8.465], [4.368, 13.103, -8.456], [8.735, 4.374, -8.445], [4.367, 4.382, -8.434], [4.371, 2.182, -6.937], [4.37, 6.587, -6.966], [4.371, 10.901, -6.973], [0.0, 2.181, -6.936], [0.001, 6.591, -6.987], [0.001, 10.899, -6.992], [6.555, 10.925, -5.408], [6.555, 2.185, -5.408], [6.555, 6.555, -5.408], [2.185, 10.925, -5.408], [2.185, 2.185, -5.408], [2.185, 6.555, -5.408], [6.555, 0.0, -3.863], [6.555, 4.37, -3.863], [6.555, 8.74, -3.863], [2.185, 0.0, -3.863], [2.185, 4.37, -3.863], [2.185, 8.74, -3.863], [0.0, 8.74, -2.318], [0.0, 13.11, -2.318], [0.0, 4.37, -2.318], [4.37, 8.74, -2.318], [4.37, 13.11, -2.318], [4.37, 4.37, -2.318], [0.0, 10.925, -0.772], [0.0, 2.185, -0.772], [0.0, 6.555, -0.772], [4.37, 10.925, -0.772], [4.37, 2.185, -0.772], [4.37, 6.555, -0.772], [2.185, 6.555, 0.772], [2.185, 10.925, 0.772], [2.185, 2.185, 0.772], [6.555, 6.555, 0.772], [6.555, 10.925, 0.772], [6.555, 2.185, 0.772], [2.185, 8.74, 2.318], [2.185, 0.0, 2.318], [2.185, 4.37, 2.318], [6.555, 8.74, 2.318], [6.555, 0.0, 2.318], [6.555, 4.37, 2.318], [4.37, 4.37, 3.863], [4.37, 8.74, 3.863], [4.37, 13.11, 3.863], [0.0, 4.37, 3.863], [0.0, 8.74, 3.863], [0.0, 13.11, 3.863], [4.37, 6.555, 5.408], [4.37, 10.925, 5.408], [4.37, 2.185, 5.408], [0.0, 6.555, 5.408], [0.0, 10.925, 5.408], [0.0, 2.185, 5.408], [6.554, 2.192, 6.938], [6.554, 6.596, 6.956], [6.554, 10.845, 6.941], [2.184, 2.191, 6.942], [2.184, 6.61, 6.96], [2.184, 10.872, 6.959], [6.555, 13.063, 8.383], [2.185, 13.088, 8.432], [6.558, 4.399, 8.462], [2.189, 4.403, 8.456], [6.554, 8.722, 8.605], [2.184, 8.737, 8.617], [8.72, 12.98, 9.913], [4.389, 12.98, 9.913], [0.009, 4.499, 9.982], [4.367, 4.496, 9.986], [8.731, 8.755, 10.213], [4.375, 8.756, 10.213], [8.562, 2.157, 11.286], [4.555, 2.154, 11.287], [8.724, 11.027, 11.687], [4.398, 11.027, 11.688], [4.382, 6.496, 11.756], [8.733, 6.495, 11.756], [2.188, 1.793, 12.533], [0.013, 4.035, 13.689], [4.366, 4.035, 13.687], [2.19, 10.652, 13.81], [6.56, 10.522, 13.827], [8.67, 0.394, 13.828], [4.449, 0.396, 13.835], [2.19, 7.095, 13.883], [6.559, 7.062, 13.909], [2.189, 2.144, 15.036], [4.371, 8.723, 15.127], [0.01, 8.724, 15.126], [6.56, 2.145, 15.087], [6.562, 4.625, 15.681], [2.193, 4.669, 15.689], [0.014, 11.207, 15.81], [4.369, 11.207, 15.811], [4.384, 6.312, 16.994], [-0.001, 6.311, 16.988], [6.562, 12.905, 16.982], [2.19, 12.894, 17.005], [4.371, 2.765, 17.072], [0.011, 2.764, 17.077], [6.562, 9.342, 17.158], [2.19, 9.328, 17.14], [4.371, 11.07, 18.367], [0.008, 11.071, 18.364], [6.555, 4.453, 18.31], [2.194, 4.453, 18.305], [4.376, 0.442, 19.063], [0.009, 0.443, 19.074], [6.564, 6.918, 19.065], [2.195, 6.909, 19.061], [4.377, 8.647, 20.221], [0.01, 8.644, 20.231], [6.55, 2.125, 20.319], [2.204, 2.128, 20.313], [4.376, 5.076, 20.411], [0.007, 5.082, 20.388], [6.566, 11.686, 20.419], [2.183, 11.685, 20.428]]}, "structure_relaxed_in_r2scan": {"lattice_angstrom": [[8.74, 0.0, 0.0], [0.0, 13.11, 0.0], [0.002, -6.029, 39.011]], "species": ["Ga", "Ga", "Ga", "Ga", "Ga", "Ga", "Ga", "Ga", "Y", "Y", "Y", "Y", "Y", "Y", "Y", "Y", "Ga", "Sb", "Sb", "Sb", "Sb", "Sb", "Sb", "Y", "Al", "Al", "Al", "Al", "Al", "Al", "Sb", "Sb", "Sb", "Sb", "Sb", "Sb", "Al", "Al", "Al", "Al", "Al", "Al", "Sb", "Sb", "Sb", "Sb", "Sb", "Sb", "Al", "Al", "Al", "Al", "Al", "Al", "Sb", "Sb", "Sb", "Sb", "Sb", "Sb", "Al", "Al", "Al", "Al", "Al", "Al", "Sb", "Sb", "Sb", "Sb", "Sb", "Sb", "Al", "Al", "Al", "Al", "Al", "Al", "Sb", "Sb", "Sb", "Sb", "Sb", "Sb", "Al", "Al", "Al", "Al", "Al", "Al", "Sb", "Sb", "Sb", "Sb", "Sb", "Sb", "Al", "Al", "Al", "Al", "Al", "Al", "Sb", "Sb", "Sb", "Sb", "Sb", "Sb", "Al", "Al", "Al", "Al", "Al", "Al", "Sb", "Sb", "Sb", "Sb", "Sb", "Sb", "Ga", "Y", "Y", "Y", "Y", "Y", "Y", "Y", "Y", "Ga", "Ga", "Ga", "Ga", "Ga", "Ga", "Ga", "Ga", "Y", "Y", "Y", "Y", "Y", "Y", "Y", "Y", "Ga", "Ga", "Ga", "Ga", "Ga", "Ga", "Ga", "Ga", "Y", "Y", "Y", "Y", "Y", "Y", "Y", "Y"], "cartesian_positions_angstrom": [[4.371, 6.362, -17.412], [0.002, 6.365, -17.37], [2.178, 12.796, -17.35], [6.565, 12.801, -17.358], [2.166, 2.244, -16.761], [6.577, 2.248, -16.769], [-0.001, 8.838, -16.718], [4.372, 8.791, -16.563], [4.377, 3.873, -15.616], [-0.006, 3.925, -15.55], [4.375, 0.518, -15.5], [2.243, 10.46, -15.424], [-0.002, 0.422, -15.463], [6.502, 10.46, -15.424], [2.235, 6.919, -15.349], [6.508, 6.922, -15.348], [0.005, 8.726, -14.194], [4.372, 11.567, -13.284], [4.37, 5.784, -13.268], [-0.001, 6.109, -13.211], [8.738, 11.287, -13.206], [8.744, 2.209, -13.007], [4.374, 2.188, -13.007], [4.366, 8.688, -12.512], [6.542, 11.102, -11.671], [6.546, 6.378, -11.682], [2.196, 11.098, -11.677], [2.192, 6.377, -11.682], [6.556, 2.203, -11.56], [2.191, 2.2, -11.56], [6.532, 8.744, -10.196], [2.205, 8.743, -10.195], [6.552, 0.034, -9.981], [2.19, 0.029, -9.985], [6.556, 4.356, -9.967], [2.186, 4.354, -9.968], [4.369, 8.748, -8.533], [8.739, 8.745, -8.575], [8.742, -0.005, -8.479], [4.37, 13.106, -8.468], [8.741, 4.38, -8.466], [4.371, 4.387, -8.464], [4.37, 2.189, -6.939], [4.37, 6.581, -6.958], [4.37, 10.912, -6.959], [0.0, 2.184, -6.938], [0.0, 6.588, -6.976], [0.0, 10.902, -6.979], [6.555, 10.925, -5.408], [6.555, 2.185, -5.408], [6.555, 6.555, -5.408], [2.185, 10.925, -5.408], [2.185, 2.185, -5.408], [2.185, 6.555, -5.408], [6.555, 0.0, -3.863], [6.555, 4.37, -3.863], [6.555, 8.74, -3.863], [2.185, 0.0, -3.863], [2.185, 4.37, -3.863], [2.185, 8.74, -3.863], [0.0, 8.74, -2.318], [0.0, 13.11, -2.318], [0.0, 4.37, -2.318], [4.37, 8.74, -2.318], [4.37, 13.11, -2.318], [4.37, 4.37, -2.318], [0.0, 10.925, -0.772], [0.0, 2.185, -0.772], [0.0, 6.555, -0.772], [4.37, 10.925, -0.772], [4.37, 2.185, -0.772], [4.37, 6.555, -0.772], [2.185, 6.555, 0.772], [2.185, 10.925, 0.772], [2.185, 2.185, 0.772], [6.555, 6.555, 0.772], [6.555, 10.925, 0.772], [6.555, 2.185, 0.772], [2.185, 8.74, 2.318], [2.185, 0.0, 2.318], [2.185, 4.37, 2.318], [6.555, 8.74, 2.318], [6.555, 0.0, 2.318], [6.555, 4.37, 2.318], [4.37, 4.37, 3.863], [4.37, 8.74, 3.863], [4.37, 13.11, 3.863], [0.0, 4.37, 3.863], [0.0, 8.74, 3.863], [0.0, 13.11, 3.863], [4.37, 6.555, 5.408], [4.37, 10.925, 5.408], [4.37, 2.185, 5.408], [0.0, 6.555, 5.408], [0.0, 10.925, 5.408], [0.0, 2.185, 5.408], [6.555, 2.182, 6.948], [6.555, 6.577, 6.96], [6.555, 10.85, 6.949], [2.185, 2.183, 6.95], [2.185, 6.594, 6.967], [2.185, 10.877, 6.97], [6.555, 13.06, 8.406], [2.186, 13.089, 8.454], [6.556, 4.385, 8.476], [2.186, 4.389, 8.464], [6.556, 8.71, 8.585], [2.186, 8.728, 8.6], [8.724, 12.983, 9.944], [4.388, 12.985, 9.945], [0.012, 4.47, 10.001], [4.36, 4.472, 10.001], [8.732, 8.736, 10.194], [4.38, 8.737, 10.194], [8.563, 2.15, 11.33], [4.552, 2.152, 11.33], [8.726, 10.988, 11.677], [4.387, 10.99, 11.677], [4.371, 6.486, 11.747], [8.744, 6.485, 11.745], [2.188, 1.623, 12.558], [0.032, 4.023, 13.728], [4.345, 4.026, 13.73], [2.186, 10.684, 13.812], [6.557, 10.557, 13.838], [8.634, 0.404, 13.875], [4.482, 0.404, 13.872], [2.185, 7.106, 13.908], [6.56, 7.069, 13.914], [2.189, 2.174, 15.06], [4.373, 8.728, 15.094], [0.002, 8.729, 15.099], [6.56, 2.149, 15.152], [6.558, 4.672, 15.694], [2.189, 4.702, 15.713], [0.02, 11.213, 15.828], [4.354, 11.214, 15.827], [4.375, 6.337, 17.001], [0.001, 6.34, 16.998], [6.558, 12.91, 16.956], [2.187, 12.902, 17.014], [4.353, 2.787, 17.102], [0.024, 2.782, 17.104], [6.555, 9.368, 17.147], [2.191, 9.355, 17.128], [4.361, 11.092, 18.381], [0.014, 11.09, 18.378], [6.558, 4.491, 18.305], [2.191, 4.491, 18.321], [4.378, 0.456, 19.039], [-0.002, 0.451, 19.055], [6.558, 6.95, 19.064], [2.189, 6.94, 19.076], [4.372, 8.688, 20.222], [0.005, 8.693, 20.23], [6.549, 2.14, 20.282], [2.198, 2.152, 20.286], [4.38, 5.108, 20.394], [-0.001, 5.133, 20.38], [6.565, 11.728, 20.435], [2.181, 11.725, 20.465]]}}, {"contact_face": "(021)", "contact_strains_percent": [6.1, 2.0], "area_angstrom2": 95.5, "formula": "Al35Ga24Sb42Y29", "electron_barrier_eV": 0.63, "hole_barrier_eV": 0.94, "interface_energy_J_per_m2": 0.07, "rough_electron_barriers_at_the_semiconductors_upper_and_lower_faces_from_the_field_in_its_middle_eV": [0.87, 0.39], "k_mesh": [4, 4, 1], "largest_force_eV_per_angstrom": 0.056, "relaxation_settled": true, "thickest_mixed_layer_angstrom": 2.0, "contact_atoms": 53, "contact_atoms_over_3.6_angstrom_from_the_semiconductors": 31, "structure_from_the_learned_potential": {"lattice_angstrom": [[4.37, 8.74, 0.0], [-8.74, 4.37, 0.0], [-1.32, 3.362, 37.897]], "species": ["Y", "Y", "Y", "Ga", "Ga", "Ga", "Ga", "Ga", "Sb", "Ga", "Y", "Y", "Y", "Y", "Y", "Sb", "Sb", "Sb", "Sb", "Sb", "Al", "Al", "Al", "Al", "Al", "Sb", "Sb", "Sb", "Sb", "Sb", "Al", "Al", "Al", "Al", "Al", "Sb", "Sb", "Sb", "Sb", "Sb", "Al", "Al", "Al", "Al", "Al", "Sb", "Sb", "Sb", "Sb", "Sb", "Al", "Al", "Al", "Al", "Al", "Sb", "Sb", "Sb", "Sb", "Sb", "Al", "Al", "Al", "Al", "Al", "Sb", "Sb", "Sb", "Sb", "Sb", "Al", "Al", "Al", "Al", "Al", "Sb", "Sb", "Sb", "Sb", "Sb", "Al", "Al", "Al", "Al", "Al", "Sb", "Sb", "Sb", "Sb", "Sb", "Sb", "Y", "Y", "Y", "Y", "Y", "Y", "Ga", "Ga", "Ga", "Ga", "Ga", "Ga", "Y", "Y", "Y", "Y", "Y", "Y", "Ga", "Ga", "Ga", "Ga", "Ga", "Ga", "Y", "Y", "Y", "Y", "Y", "Y", "Ga", "Ga", "Ga", "Ga", "Ga", "Ga", "Y", "Y", "Y"], "cartesian_positions_angstrom": [[-7.108, 6.284, -14.739], [1.435, 9.13, -14.705], [-2.729, 7.65, -14.592], [-1.364, 2.876, -13.549], [-1.276, 10.128, -13.574], [-5.405, 8.636, -13.432], [2.357, 6.64, -13.431], [-6.151, 3.929, -13.031], [4.192, 8.791, -13.024], [-2.134, 5.258, -12.9], [-4.536, 6.45, -11.458], [-3.986, 2.342, -11.388], [0.075, 6.694, -11.391], [-4.195, 10.685, -11.27], [-0.003, 2.255, -10.985], [-2.14, 8.655, -10.256], [-6.545, 8.771, -10.208], [2.142, 8.73, -10.166], [-6.509, 4.306, -10.132], [-2.119, 4.507, -10.106], [-4.318, 8.677, -8.545], [4.323, 8.689, -8.505], [-0.024, 8.76, -8.506], [-4.348, 4.386, -8.469], [0.111, 4.452, -8.438], [-4.366, 2.191, -6.965], [-4.373, 6.559, -6.952], [-4.365, 10.874, -6.992], [-0.001, 2.181, -7.002], [0.0, 6.61, -6.93], [2.185, 6.555, -5.408], [-2.185, 2.185, -5.408], [-2.185, 6.555, -5.408], [-2.185, 10.925, -5.408], [-6.555, 6.555, -5.408], [2.185, 8.74, -3.863], [-2.185, 4.37, -3.863], [-2.185, 8.74, -3.863], [-6.555, 4.37, -3.863], [2.185, 4.37, -3.863], [-4.37, 8.74, -2.318], [0.0, 0.0, -2.318], [0.0, 4.37, -2.318], [0.0, 8.74, -2.318], [-4.37, 4.37, -2.318], [-4.37, 10.925, -0.772], [0.0, 2.185, -0.772], [0.0, 6.555, -0.772], [-4.37, 2.185, -0.772], [-4.37, 6.555, -0.772], [-2.185, 6.555, 0.772], [-2.185, 10.925, 0.772], [-6.555, 6.555, 0.772], [2.185, 6.555, 0.772], [-2.185, 2.185, 0.772], [-2.185, 8.74, 2.318], [-6.555, 4.37, 2.318], [2.185, 4.37, 2.318], [2.185, 8.74, 2.318], [-2.185, 4.37, 2.318], [0.0, 4.37, 3.863], [0.0, 8.74, 3.863], [-4.37, 4.37, 3.863], [-4.37, 8.74, 3.863], [-4.37, 13.11, 3.863], [0.0, 6.555, 5.408], [-4.37, 2.185, 5.408], [-4.37, 6.555, 5.408], [-4.37, 10.925, 5.408], [0.0, 2.185, 5.408], [-6.569, 6.562, 6.953], [2.21, 6.557, 6.946], [-2.189, 2.179, 6.961], [-2.179, 6.588, 6.894], [-2.209, 10.875, 6.982], [-2.165, 4.442, 8.422], [-6.58, 4.355, 8.492], [2.11, 8.718, 8.523], [-6.54, 8.761, 8.526], [-2.15, 8.655, 8.558], [-0.058, 0.475, 9.918], [-4.338, 4.244, 9.937], [-4.37, 8.166, 9.993], [-0.016, 4.729, 9.998], [0.003, 8.703, 10.209], [-0.166, 2.625, 11.489], [-4.202, 2.231, 11.625], [-4.618, 6.03, 11.811], [-3.862, 9.748, 12.011], [-0.083, 6.594, 12.026], [-4.523, 12.395, 12.324], [-2.01, 4.065, 13.46], [1.427, 9.023, 13.554], [-7.201, 6.054, 13.72], [-2.841, 7.557, 13.731], [-1.866, 11.318, 13.871], [2.489, 5.565, 13.875], [-0.195, 6.43, 15.052], [-4.538, 4.987, 15.072], [-4.581, 12.325, 15.145], [-1.008, 1.701, 15.483], [-0.943, 8.932, 15.535], [-5.322, 7.486, 15.567], [0.638, 3.995, 16.714], [-3.697, 2.557, 16.736], [-3.724, 9.834, 16.765], [-2.596, 6.376, 16.962], [1.764, 7.858, 16.94], [-6.938, 4.955, 16.988], [-0.964, 1.511, 18.111], [-5.311, 7.349, 18.15], [-0.945, 8.773, 18.127], [-1.744, 3.948, 18.622], [2.604, 5.414, 18.679], [-1.756, 11.208, 18.674], [-4.514, 12.151, 19.839], [-4.477, 4.846, 19.805], [-0.138, 6.334, 19.85], [-3.342, 8.714, 20.099], [1.011, 10.167, 20.129], [1.026, 2.912, 20.068], [-1.72, 3.824, 21.193], [2.701, 5.27, 21.275], [-1.746, 11.077, 21.258], [-2.54, 6.226, 21.8], [1.848, 7.705, 21.821], [-6.874, 4.796, 21.714], [-0.787, 1.293, 22.807], [-5.249, 7.206, 22.989], [-1.004, 8.577, 23.027]]}, "structure_relaxed_in_r2scan": {"lattice_angstrom": [[4.37, 8.74, 0.0], [-8.74, 4.37, 0.0], [-1.324, 3.379, 37.9]], "species": ["Y", "Y", "Y", "Ga", "Ga", "Ga", "Ga", "Ga", "Sb", "Ga", "Y", "Y", "Y", "Y", "Y", "Sb", "Sb", "Sb", "Sb", "Sb", "Al", "Al", "Al", "Al", "Al", "Sb", "Sb", "Sb", "Sb", "Sb", "Al", "Al", "Al", "Al", "Al", "Sb", "Sb", "Sb", "Sb", "Sb", "Al", "Al", "Al", "Al", "Al", "Sb", "Sb", "Sb", "Sb", "Sb", "Al", "Al", "Al", "Al", "Al", "Sb", "Sb", "Sb", "Sb", "Sb", "Al", "Al", "Al", "Al", "Al", "Sb", "Sb", "Sb", "Sb", "Sb", "Al", "Al", "Al", "Al", "Al", "Sb", "Sb", "Sb", "Sb", "Sb", "Al", "Al", "Al", "Al", "Al", "Sb", "Sb", "Sb", "Sb", "Sb", "Sb", "Y", "Y", "Y", "Y", "Y", "Y", "Ga", "Ga", "Ga", "Ga", "Ga", "Ga", "Y", "Y", "Y", "Y", "Y", "Y", "Ga", "Ga", "Ga", "Ga", "Ga", "Ga", "Y", "Y", "Y", "Y", "Y", "Y", "Ga", "Ga", "Ga", "Ga", "Ga", "Ga", "Y", "Y", "Y"], "cartesian_positions_angstrom": [[-7.122, 6.25, -14.748], [1.453, 9.114, -14.738], [-2.744, 7.652, -14.579], [-1.358, 2.89, -13.568], [-1.284, 10.15, -13.586], [-5.443, 8.598, -13.432], [2.35, 6.624, -13.502], [-6.167, 3.958, -13.06], [4.141, 8.789, -13.038], [-2.113, 5.247, -12.868], [-4.569, 6.428, -11.498], [-3.979, 2.343, -11.42], [0.112, 6.696, -11.362], [-4.123, 10.631, -11.363], [0.026, 2.284, -11.058], [-2.128, 8.654, -10.196], [-6.524, 8.766, -10.182], [2.148, 8.741, -10.134], [-6.518, 4.296, -10.144], [-2.111, 4.489, -10.095], [-4.317, 8.693, -8.524], [4.331, 8.709, -8.514], [-0.003, 8.777, -8.487], [-4.35, 4.383, -8.497], [0.115, 4.441, -8.44], [-4.37, 2.207, -6.944], [-4.374, 6.549, -6.946], [-4.368, 10.895, -6.976], [0.0, 2.183, -6.977], [-0.0, 6.608, -6.92], [2.185, 6.555, -5.408], [-2.185, 2.185, -5.408], [-2.185, 6.555, -5.408], [-2.185, 10.925, -5.408], [-6.555, 6.555, -5.408], [2.185, 8.74, -3.863], [-2.185, 4.37, -3.863], [-2.185, 8.74, -3.863], [-6.555, 4.37, -3.863], [2.185, 4.37, -3.863], [-4.37, 8.74, -2.318], [0.0, 0.0, -2.318], [0.0, 4.37, -2.318], [0.0, 8.74, -2.318], [-4.37, 4.37, -2.318], [-4.37, 10.925, -0.772], [0.0, 2.185, -0.772], [0.0, 6.555, -0.772], [-4.37, 2.185, -0.772], [-4.37, 6.555, -0.772], [-2.185, 6.555, 0.772], [-2.185, 10.925, 0.772], [-6.555, 6.555, 0.772], [2.185, 6.555, 0.772], [-2.185, 2.185, 0.772], [-2.185, 8.74, 2.318], [-6.555, 4.37, 2.318], [2.185, 4.37, 2.318], [2.185, 8.74, 2.318], [-2.185, 4.37, 2.318], [0.0, 4.37, 3.863], [0.0, 8.74, 3.863], [-4.37, 4.37, 3.863], [-4.37, 8.74, 3.863], [-4.37, 13.11, 3.863], [0.0, 6.555, 5.408], [-4.37, 2.185, 5.408], [-4.37, 6.555, 5.408], [-4.37, 10.925, 5.408], [0.0, 2.185, 5.408], [-6.565, 6.56, 6.967], [2.211, 6.563, 6.954], [-2.186, 2.19, 6.966], [-2.179, 6.583, 6.907], [-2.208, 10.879, 6.982], [-2.17, 4.438, 8.432], [-6.575, 4.346, 8.492], [2.121, 8.734, 8.515], [-6.549, 8.767, 8.517], [-2.158, 8.672, 8.54], [-0.043, 0.451, 9.937], [-4.341, 4.249, 9.964], [-4.378, 8.179, 9.99], [-0.022, 4.756, 10.01], [-0.004, 8.7, 10.196], [-0.103, 2.626, 11.463], [-4.192, 2.208, 11.614], [-4.621, 6.078, 11.786], [-3.849, 9.735, 12.01], [-0.096, 6.625, 11.984], [-4.523, 12.38, 12.316], [-2.009, 4.035, 13.428], [1.428, 9.012, 13.591], [-7.208, 6.061, 13.744], [-2.816, 7.526, 13.72], [-1.857, 11.327, 13.858], [2.462, 5.55, 13.83], [-0.198, 6.417, 15.102], [-4.552, 4.938, 15.102], [-4.585, 12.321, 15.144], [-1.011, 1.681, 15.504], [-0.946, 8.94, 15.553], [-5.308, 7.46, 15.58], [0.65, 3.995, 16.716], [-3.693, 2.579, 16.751], [-3.719, 9.833, 16.774], [-2.618, 6.365, 16.937], [1.757, 7.85, 16.952], [-6.932, 4.948, 16.987], [-0.973, 1.51, 18.1], [-5.334, 7.353, 18.143], [-0.959, 8.776, 18.13], [-1.726, 3.948, 18.617], [2.627, 5.41, 18.68], [-1.749, 11.2, 18.703], [-4.516, 12.177, 19.824], [-4.466, 4.85, 19.779], [-0.13, 6.338, 19.828], [-3.362, 8.712, 20.122], [1.0, 10.168, 20.174], [1.017, 2.904, 20.095], [-1.721, 3.836, 21.178], [2.688, 5.273, 21.274], [-1.78, 11.062, 21.273], [-2.553, 6.219, 21.792], [1.847, 7.693, 21.838], [-6.88, 4.785, 21.721], [-0.797, 1.321, 22.813], [-5.252, 7.205, 23.004], [-1.012, 8.563, 23.052]]}}], "notes_on_the_results": {"notes": ["in cells 1, 2, 3 and 4 the two interfaces together are rich in the semiconductor's anions, as the search could choose among a face's endings and add atoms; a real contact with fewer to draw on could have another barrier", "in 3 of its 4 cells the two crystals have mixed, so the interface isn't abrupt: the barrier there is that of the mixed layer found, and not of the contact's own crystal and face, and the interface energy includes the heat of that reaction, as far as this thin cell and short search let it go", "the search could add or remove atoms at the chemical potentials given, as if from a reservoir, and the interface energy includes what that gained; had the two crystals been their only source, with pure elements left over, the same cells would give 0.74 J/m², or less if those elements reacted in turn"]}, "run_times": ["structure search with the learned potential PET-MAD, 4 runs (104 to 176 atoms): 386 to 888 s each on 16 vCPUs (AMD EPYC, Intel Xeon).", "r²SCAN relaxation in our DFT code (176 atoms): 192 s on 60 vCPUs (AMD EPYC).", "r²SCAN single point in our DFT code (176 atoms): 266 s on 60 vCPUs (AMD EPYC).", "r²SCAN relaxation in our DFT code, 3 runs (104 to 161 atoms): 168 to 947 s each on 16 vCPUs (AMD EPYC, Intel Xeon).", "r²SCAN single point in our DFT code (104 atoms): 100 s on 16 vCPUs (AMD EPYC).", "r²SCAN single point in our DFT code, 2 runs (130 to 161 atoms): 82 to 110 s each on 60 vCPUs (AMD EPYC)."]}